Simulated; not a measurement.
{"formula": "Na3SbS4", "space_group": "P-42_1c", "property": "the electronic and static permittivities, Born charges and optical vibrations at Γ", "method": {"name": "the dielectric response, starting from the crystal as relaxed in HSE06+D3", "program": "our DFT code", "run_in": "HSE06+D3", "as_run": ["Our DFT code calculated the response to a field and the vibrations at Γ by perturbation theory in HSE06+D3, for the relaxed crystal. The force constants come from a coarser k-mesh than usual, and are corrected by the change that r²SCAN shows between the two."], "by_quantity": ["birefringence: HSE06+D3, of the electrons alone, at long wavelengths; in size", "refractive index: HSE06+D3, of the electrons alone, at long wavelengths"], "in_general": "Perturbation theory gives the electronic permittivity and, except in most magnets, the Born charges. Where it can't take the ground state's functional, another stands in. Harmonic vibrations give the ions' part. Against measurements, r²SCAN's electronic permittivity was typically 5% off (HSE06's 2%), at worst 31% high or 66% low, and the top frequency 3%. Across 120 crystals, r²SCAN's static permittivity was typically 4% off below 20, and 21% above. Our DFT code gives the electrons' response and force constants. A repeat uses VASP. Our own scripts take slopes where runs give only forces or Berry phases, impose symmetry and sum rules, find the modes, and apply Gonze and Lee's formulas."}, "notes": ["Our DFT code calculated the response to a field and the vibrations at Γ by perturbation theory in HSE06+D3, for the relaxed crystal. The force constants come from a coarser k-mesh than usual, and are corrected by the change that r²SCAN shows between the two."], "values": {"electronic_permittivity": 4.45, "static_permittivity": 10.0, "refractive_index": 2.11, "birefringence": 0.012, "lowest_optical_vibration_at_Γ_in_cm⁻¹": 35, "highest_vibration_at_Γ_without_the_longitudinal_shift_in_cm⁻¹": 412, "highest_vibration_at_Γ_with_the_longitudinal_shift_in_cm⁻¹": 422}, "structure": {"cell": {"a": 6.946, "c": 7.077}, "sites": [["Na", "2a", 0, 0, 0], ["Na", "4d", 0, 0.5, 0.0579], ["Sb", "2b", 0, 0, 0.5], ["S", "8e", 0.1769, 0.211, 0.3132]], "relaxed_in": "HSE06+D3", "starting_structure": "a measured one from the Crystallography Open Database"}, "notes_on_the_results": {"notes": ["Electronic permittivity ε∞, with the ions held: 4.47 in the plane of a and b and 4.42 along c, with a mean of 4.45. Well below the gap and above the vibrations, the mean gives a refractive index of 2.110, and the birefringence is 0.012, with the lower index for a field along c.", "Born charges in e, as means over directions: Na1 +1.24, Na2 +1.18, Sb +3.14, S −1.69 (principal values −2.13, −1.49 and −1.44).", "Static permittivity, with the ions free and the cell held: 10.3 in the plane of a and b and 9.49 along c, with a mean of 10.0. Of the 5.56 that the ions add to the mean, 1.50 comes from the vibration at 78 cm⁻¹ (kinetic energy 73% Na, 16% Sb and 11% S), 1.27 from that at 217 cm⁻¹ (51% S and 46% Na) and 0.73 from that at 184 cm⁻¹ (57% S and 39% Na). The polar vibrations' mean frequency, weighted by what each adds and taken over inverse squares, is 111 cm⁻¹.", "Optical vibrations at Γ, without the longitudinal shift, run from 35 to 412 cm⁻¹, and number 45. The lowest one's kinetic energy is 60% Na and 38% S, and the highest one's 73% S and 25% Sb. With the field that a long polar wave brings, the highest frequency in any direction is 422 cm⁻¹."]}, "run_times": {"this_calculation": ["Our DFT code, HSE06+D3 DFPT Γ-point phonons with their ground state (16 atoms, 3×3×3 k-mesh): 2.2 min on 32 vCPUs (AMD EPYC).", "Our DFT code, r²SCAN DFPT Γ-point phonons with their ground state, 2 runs (16 atoms): 30 s (3×3×3 k-mesh) and 47 s (48 k-points) on 16 vCPUs.", "Our DFT code, HSE06 single point (16 atoms, 3×3×3 k-mesh): 27 s on 16 vCPUs (Intel Xeon).", "Our DFT code, HSE06 DFPT permittivity and Born charges with their ground state (16 atoms, 3×3×3 k-mesh, 6×6×6 k-mesh for the field's response in a reduced basis, 2×2×2 k-mesh for the exact exchange in that response): 13 min on 32 vCPUs (AMD EPYC).", "Together these used 8.7 vCPU-hours."]}}